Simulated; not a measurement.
{"formula": "La2ScPt3Ge4", "space_group": "P-4m2", "property": "orbital make-up of the electronic states", "method": {"name": "r²SCAN, with Löwdin's projections of the states", "program": "our DFT code", "known_error": "In our tests on 61 crystals, our DFT code and VASP agreed within 0.05 eV on a centre and 1 point on a share nine times in ten, but another choice of orbitals often changes a share by 10 to 60% of itself, and typically moves a centre by 0.1 eV, or by 0.3 for an early metal's d and 0.7 for a metal's p."}, "notes": ["Our DFT code projects the states on free atoms' orbitals, made orthogonal by Löwdin's method, and our own script averages over energy, so counts and shares are approximate.", "A shell's centre is the mean energy of the middle 80% of its filled states, over all its element's atoms, and its marks are the means around their 10% and 90% points. Its count includes its share of the bonds, so a formally empty shell has one too.", "Energies are from the Fermi level, and states are counted down to −12 eV, or −17 for La 5d, Sc 3d, Ge 4s and Ge 4p. A shell may have gaps between its marks, so its centre is a mean and needn't be a level. Weight in a distant band can pull a mark far out, and the centre too.", "Densities of states are of both spins, and are converged to about 5%, except beside narrow peaks and in dips. Those at the Fermi level are averaged over about 0.1 eV, so beside a steep edge they take in its tail.", "The rest of the states lies in shells that aren't named, such as most elements' outer s, or in no orbital, as between the atoms. Most metals' empty p shells aren't projected on, so their neighbours' counts and shares take in part of that weight.", "The d shells of La and Sc are wide enough to take in part of the neighbours' states, so their weight in the filled states and at the Fermi level can be too high.", "The f shell of La is empty in the free atom, so its count is mixed in from other states, and its weight in the filled states and at the Fermi level depends much on the projection.", "These states are calculated without spin–orbit coupling, which would split Pt 5d."], "structure": {"cell": {"a": 4.319, "c": 10.877}, "sites": [["La", "2g", 0, 0.5, 0.2629], ["Sc", "1a", 0, 0, 0], ["Pt", "1b", 0.5, 0.5, 0], ["Pt", "2g", 0, 0.5, 0.618], ["Ge", "1c", 0.5, 0.5, 0.5], ["Ge", "1d", 0, 0, 0.5], ["Ge", "2g", 0, 0.5, 0.8505]], "relaxed_in": "r²SCAN", "starting_structure": "a calculated one from the Alexandria database"}, "values": {"filled_shells": {"La 5d": {"electrons_per_atom": 2.1, "centre_eV": -2.66, "lower_mark_eV": -7.9, "upper_mark_eV": -0.5}, "La 4f": {"electrons_per_atom": 0.2, "centre_eV": -1.73, "lower_mark_eV": -5.3, "upper_mark_eV": -0.2}, "Sc 3d": {"electrons_per_atom": 1.8, "centre_eV": -1.92, "lower_mark_eV": -6.0, "upper_mark_eV": -0.3}, "Pt 5d": {"electrons_per_atom": 8.9, "centre_eV": -3.78, "lower_mark_eV": -5.6, "upper_mark_eV": -1.9}, "Ge 4s": {"electrons_per_atom": 1.4, "centre_eV": -8.81, "lower_mark_eV": -10.9, "upper_mark_eV": -3.0}, "Ge 4p": {"electrons_per_atom": 2.9, "centre_eV": -3.17, "lower_mark_eV": -6.3, "upper_mark_eV": -0.7}}, "states_at_the_fermi_level_per_eV_per_atom": 0.39, "mean_states_per_eV_per_atom_in_ranges_from_the_fermi_level": {"−1.5 to 0 eV": 0.61, "−0.3 to 0 eV": 0.41, "0 to 0.3 eV": 0.38, "0 to 1.5 eV": 0.48}, "shares_at_the_fermi_level_percent": {"Ge 4p": 29, "La 5d": 20, "Pt 5d": 19, "Sc 3d": 15, "Ge 4s": 5, "La 4f": 4, "the rest": 7}, "states_at_the_fermi_level_per_eV_per_atom_of_its_element": {"La 5d": 0.39, "La 4f": 0.083, "Sc 3d": 0.6, "Pt 5d": 0.24, "Ge 4s": 0.051, "Ge 4p": 0.28}}, "ground_state": {"method": "r²SCAN", "program": "our DFT code", "energy_above_hull_meV_per_atom": 64, "magnetic_order": "none"}, "notes_on_the_results": {"notes": ["Within 1.5 eV of the Fermi level the density of states, per eV and atom and averaged over about 0.1 eV, is highest (1.03) at −1.40 eV. It stays above half of that from −1.78 to −0.48 eV, which reaches beyond those 1.5 eV. Within 1.5 eV of the Fermi level it is lowest (0.19) at +0.70 eV."]}, "run_times": {"this_property": ["Our DFT code, r²SCAN single point with density of states (10 atoms, 256 k-points, 1,350-point k-mesh for the density of states): 32 s on 16 vCPUs (AMD EPYC)."]}}